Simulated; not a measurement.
{"formula": "WCoPt", "space_group": "Imm2", "property": "magnetic moments under pressure", "method": {"name": "r²SCAN, from cells of slightly less and more volume with the shape and atoms relaxed, at 0 K", "program": "dft", "known_error": "In our tests of r²SCAN on three strongly magnetic metals, the net moment's fall with pressure was within 12% of the measured one in two of them, but three times too small in YFe₂, and in 29 crystals whose d ln m/d ln V was 1 or more, another meta-GGA found no magnetic order in half, and typically differed by a factor of two in the rest."}, "notes": ["The values leave out spin–orbit coupling.", "The remaining notes are on the crystal's structure and ground state.", "r²SCAN puts the magnetic metals Cr, Fe and Co too low in energy beside many of their compounds, so one that has been made can seem unstable, most of all where that element is among its competing phases.", "r²SCAN can give a metal moments that are too large, or that the real one lacks, and can choose the wrong order."], "structure": {"cell": {"a": 2.748, "b": 3.694, "c": 8.173}, "sites": [["W", "2a", 0, 0, 0], ["Co", "2a", 0, 0, 0.3473], ["Pt", "2a", 0, 0, 0.6758]], "relaxed_in": "r²SCAN", "starting_structure": "a calculated one from the Alexandria database"}, "values": {"log_moment_slope_with_log_volume": 2.89, "hydrostatic_bulk_modulus_GPa": 274}, "ground_state": {"method": "r²SCAN", "program": "dft", "energy_above_hull_meV_per_atom": 95, "magnetic_order": "antiferromagnetic"}, "notes_on_the_results": {"notes": ["With 2% less and more volume (steps of 0.02 in ln V), and the shape and atoms relaxed, in the same magnetic order, the pressure changes by +5.73 and −5.21 GPa, which is a bulk modulus of 274 GPa. Each 1% of volume changes a by 0.37%, b by 0.31% and c by 0.32%.", "The integral of the spin density's size, which is 0.54 μB per atom, changes by −5.89% when squeezed and by +5.69% when stretched, so d ln m/d ln V is 2.89."]}, "run_times": {"this_property": ["r²SCAN relaxation in a fixed cell, 9 runs (6 atoms, 972 k-points, spin-polarised): from 25 s (1 step) to 81 s (4 steps) on 16 vCPUs (Intel Xeon), summing to 6.6 min."]}}